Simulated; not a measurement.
{"formula": "Bi3InO7", "space_group": "C222_1", "property": "dielectric response", "method": {"name": "r²SCAN perturbation theory, at 0 K", "program": "dft", "known_error": "In our tests of r²SCAN on salts of Pb or Bi, without spin–orbit coupling, the electronic permittivity was typically 26% too low where it was over 10 (6 crystals)."}, "notes": ["The indices and the reflectance, at normal incidence, hold well below the gap and above the vibrations, and the polarisability is by Clausius and Mossotti's relation. A single permittivity is a mean over directions, and the single index and the reflectance follow from the mean electronic permittivity. The principal indices are listed lowest first, and the birefringence is their spread.", "Tensors have x along a and y in the plane of a and b, and a Born tensor is that of the atom at its site's listed position, with a row for each direction of the field. An element's sites are numbered in the structure's order.", "The listed frequencies are harmonic, at Γ and transverse, with each degenerate set given once, and a negative one is imaginary. Stability away from Γ wasn't calculated.", "The remaining notes are on the crystal's structure and ground state.", "The gap of an oxide of Zn, Cd, In or tetravalent Sn in r²SCAN is often half the real one."], "caution": "Some of these results are doubtful; see the notes after them.", "values": {"static_permittivity": null, "electronic_permittivity": 25.9, "ionic_permittivity": null, "refractive_index": 5.09, "principal_refractive_indices": [2.92, 4.232, 7.16], "birefringence": 4.239, "reflectance_below_the_gap": 0.451, "electronic_polarisability_Å3_per_formula_unit": 33.9, "static_permittivity_tensor": null, "electronic_permittivity_tensor": [[51.3, 0, 0], [0, 8.53, 0], [0, 0, 17.9]], "born_charges_e": [{"site": "Bi1", "mean": 5.04, "tensor": [[4.89, 0, 0], [0, 5.44, -0.07], [0, -0.29, 4.79]]}, {"site": "Bi2", "mean": 5.16, "tensor": [[5.77, 2.79, -1.9], [0.3, 4.15, -0.13], [-0.19, 0.33, 5.55]]}, {"site": "In", "mean": 2.86, "tensor": [[1.69, 0, 0], [0, 4.02, 0.82], [0, 0.18, 2.88]]}, {"site": "O1", "mean": 2.7, "tensor": [[14.42, 0, 0.59], [0, -2.98, 0], [0.03, 0, -3.35]]}, {"site": "O2", "mean": -5.69, "tensor": [[-13.66, 0, -1.42], [0, -2.33, 0], [0.74, 0, -1.08]]}, {"site": "O3", "mean": -4.86, "tensor": [[-9.8, 0, 1.24], [0, -2.58, 0], [0.18, 0, -2.21]]}, {"site": "O4", "mean": -2.46, "tensor": [[-1.67, -2.89, 10.1], [0.39, -2.21, -0.28], [-0.81, 0.74, -3.48]]}, {"site": "O5", "mean": -2.72, "tensor": [[-2.87, -2.42, -4.42], [-0.43, -2.72, -0.41], [0.48, -0.7, -2.58]]}], "infrared_active_frequencies_cm-1": [-482, -281, 40, 50, 70, 71, 88, 95, 99, 100, 102, 117, 123, 131, 146, 146, 163, 172, 187, 189, 209, 212, 220, 228, 247, 252, 262, 267, 282, 285, 306, 317, 322, 330, 346, 351, 352, 410, 425, 437, 442, 443, 481, 491, 500, 510, 539, 560, 632], "permittivity_that_each_adds": null, "other_optical_frequencies_cm-1": [67, 72, 108, 148, 166, 176, 231, 299, 306, 319, 405, 471, 510, 599], "highest_polar_longitudinal_frequency_cm-1": 632}, "structure": {"cell": {"a": 7.806, "b": 10.663, "c": 7.648}, "sites": [["Bi", "4a", 0.0421, 0, 0], ["Bi", "8c", 0.231, 0.2653, 0.765], ["In", "4a", 0.5083, 0, 0], ["O", "4b", 0, 0.1488, 0.25], ["O", "4b", 0, 0.5913, 0.25], ["O", "4b", 0, 0.8502, 0.25], ["O", "8c", 0.1988, 0.357, 0.04], ["O", "8c", 0.2182, 0.3849, 0.4471]], "relaxed_in": "r²SCAN", "starting_structure": "a calculated one from the Alexandria database"}, "ground_state": {"method": "r²SCAN", "program": "dft", "energy_above_hull_meV_per_atom": 87, "magnetic_order": "none"}, "notes_on_the_results": {"notes": ["In r²SCAN, a Born charge on O is over +5 e in one direction, as in very few of our runs. So the electrons may be near an instability, and these values far off.", "The least direct gap is only 0.32 eV in r²SCAN, whose gaps are usually too narrow, and spin–orbit coupling is left out, so the electronic permittivity and the figures that follow from it may be far off.", "The static permittivity is too unsure to count as a result. A vibration at Γ is imaginary, at 482i cm⁻¹, so in r²SCAN the crystal would distort, unless zero-point motion or heat holds it. The ions' response holds only at a minimum. Moving the atoms along the vibration at 482i cm⁻¹ would lower the space group to C2. From the electrons and the real vibrations alone, the static permittivity would be 66.9 along a, 36.7 along b and 60.9 along c, with a mean of 54.8. That leaves out a polar vibration that came out imaginary or at zero, so a real crystal's value may be far higher for a field along that vibration's dipole.", "The lowest optical vibration's kinetic energy is 100% O, and the highest one's 99% O.", "By site, the lowest vibration's kinetic energy is 48% O1, 27% O4 and 18% O2.", "The remaining notes are on the crystal's structure and ground state.", "The crystal lies 87 meV per atom above another structure of this formula, one from our own calculations in space group Ima2."]}, "run_times": {"this_property": ["r²SCAN DFPT Γ-point phonons, permittivity and Born charges with their ground state (22 atoms, 128 k-points, 686-point k-mesh for the density and further k-points of its own for the field's response): 14 min on 16 vCPUs (Intel Xeon)."]}}